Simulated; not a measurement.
{"formula": "Ca2Pd2Pt2As3", "space_group": "I-4m2", "property": "orbital make-up of the electronic states", "method": {"name": "r²SCAN, with Löwdin's projections of the states", "program": "our DFT code", "known_error": "In our tests on 61 crystals, our DFT code and VASP agreed within 0.05 eV on a centre and 1 point on a share nine times in ten, but another choice of orbitals often changes a share by 10 to 60% of itself, and typically moves a centre by 0.1 eV, or by 0.3 for an early metal's d and 0.7 for a metal's p."}, "notes": ["Our DFT code projects the states on free atoms' orbitals, made orthogonal by Löwdin's method, and our own script averages over energy, so counts and shares are approximate.", "A shell's centre is the mean energy of the middle 80% of its filled states, over all its element's atoms, and its marks are the means around their 10% and 90% points. Its count includes its share of the bonds, so a formally empty shell has one too.", "Energies are from the Fermi level, and states are counted down to −12 eV, or −17 for As 4s and As 4p. A shell may have gaps between its marks, so its centre is a mean and needn't be a level. Weight in a distant band can pull a mark far out, and the centre too.", "Densities of states are of both spins, and are converged to about 5%, except beside narrow peaks and in dips. Those at the Fermi level are averaged over about 0.1 eV, so beside a steep edge they take in its tail.", "The rest of the states lies in shells that aren't named, such as most elements' outer s, or in no orbital, as between the atoms. Most metals' empty p shells aren't projected on, so their neighbours' counts and shares take in part of that weight.", "The empty d shell of Ca is projected on for the shares, and not for the counts.", "The d shell of Ca is wide enough to take in part of the neighbours' states, so its weight at the Fermi level can be too high.", "These states are calculated without spin–orbit coupling, which would split Pt 5d."], "structure": {"cell": {"a": 4.203, "c": 20.091}, "sites": [["Ca", "4e", 0, 0, 0.1295], ["Pd", "4f", 0, 0.5, 0.4995], ["Pt", "4e", 0, 0, 0.3075], ["As", "2c", 0, 0.5, 0.25], ["As", "4e", 0, 0, 0.4266]], "relaxed_in": "r²SCAN", "starting_structure": "a calculated one, made by putting other elements into a structure from the Materials Project or the Crystallography Open Database and relaxing it with the learned potential PET-OMat"}, "values": {"filled_shells": {"Pd 4d": {"electrons_per_atom": 9.3, "centre_eV": -3.07, "lower_mark_eV": -5.0, "upper_mark_eV": -1.4}, "Pt 5d": {"electrons_per_atom": 9.0, "centre_eV": -3.38, "lower_mark_eV": -5.6, "upper_mark_eV": -1.7}, "As 4s": {"electrons_per_atom": 1.7, "centre_eV": -11.86, "lower_mark_eV": -12.9, "upper_mark_eV": -5.7}, "As 4p": {"electrons_per_atom": 3.9, "centre_eV": -4.04, "lower_mark_eV": -6.4, "upper_mark_eV": -0.8}}, "states_at_the_fermi_level_per_eV_per_atom": 0.36, "mean_states_per_eV_per_atom_in_ranges_from_the_fermi_level": {"−1.5 to 0 eV": 0.49, "−0.3 to 0 eV": 0.53, "0 to 0.3 eV": 0.31, "0 to 1.5 eV": 0.28}, "shares_at_the_fermi_level_percent": {"As 4p": 37, "Pd 4d": 23, "Pt 5d": 19, "Ca 3d": 11, "As 4s": 2, "the rest": 8}, "states_at_the_fermi_level_per_eV_per_atom_of_its_element": {"Ca 3d": 0.18, "Pd 4d": 0.38, "Pt 5d": 0.3, "As 4s": 0.025, "As 4p": 0.39}}, "ground_state": {"method": "r²SCAN", "program": "our DFT code", "energy_above_hull_meV_per_atom": 5, "magnetic_order": "none"}, "notes_on_the_results": {"notes": ["Within 1.5 eV of the Fermi level the density of states, per eV and atom and averaged over about 0.1 eV, is highest (0.74) at −0.85 eV. Within 1.5 eV of the Fermi level it is lowest (0.20) at +0.75 eV."]}, "run_times": {"this_property": ["Our DFT code, r²SCAN single point with density of states, 2 runs (9 atoms, 9×9×9 k-mesh, 16×16×16 k-mesh for the density of states): 47 to 58 s each on 16 vCPUs (AMD EPYC).", "Of these, the runs added for the analysis of the shells (methods run: r²SCAN) used 13 vCPU-minutes.", "Of these, the runs added for the analysis of the Fermi level (methods run: r²SCAN) used 15 vCPU-minutes.", "A calculation may also rest on runs that weren't added for it."]}}